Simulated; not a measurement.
{"material": "Cr₃Ga on CdSe(000-1)", "family": "metallic compounds on III–V and II–VI semiconductors", "design": {"semiconductor": "CdSe", "face": "(000-1)", "contact": "Cr3Ga"}, "name": "Cr₃Ga on CdSe(000-1)", "semiconductor": "CdSe", "semiconductor_face": "(000-1)", "contact": "Cr3Ga", "contact_structure": "relaxed from COD 1524415", "contact_space_group": "Pm-3n", "spin": "none, so any magnetic order is left out", "terminating_element": null, "segregated_element": null, "method": "Periodic cells of alternating semiconductor and contact, each with two interfaces and its own orientation of the contact, which takes the strain. The learned potential PET-MAD chose each cell's endings and arrangement. Our DFT code then relaxed all but the semiconductor's middle in r²SCAN (PAW, 480 eV). A barrier joins r²SCAN's Fermi level to the bulk's HSE06 band edges through the electrostatic potential in that middle, with spin–orbit coupling in the valence edge. It is the named face's, and the interface energy is the mean of that face's and the opposite one's. The interface energy is against the bulk semiconductor and the strained contact, whose strain energy is the learned potential's, at the chemical potentials given, which are in the middle of any range that is left free, and against the pure element for any added atoms. That with no reservoir has each cell at the potentials that favour it least, of those that the two crystals allow. A relaxation has settled once its forces are under 0.12 eV/Å and the next step promises under 0.03 eV, or once they are under 0.35 eV/Å and two steps have gained under 0.03 eV.", "check_against_measurements": {"summary": "This method failed its comparison with measurements on such contacts. Against 47 published barriers of cleanly laid contacts on III–V crystals, nearly all pure metals and two on an antimony-covered face, it was 0.30 eV off (root mean square), and 0.19 eV too low on average. The difference between two contacts on one crystal was 0.22 eV off, which is worse than the 0.17 eV of predicting none, though the difference between two semiconductors under one metal did beat that. These compounds, the ordered alloys and interface energies are unchecked. So these values are this method's, and aren't known to be a real contact's.", "properties": {}}, "notes": ["on this polar face the barrier is rough, as the potential's slope in the semiconductor's middle is followed in a straight line to the face", "every interface is clean and at 0 K; the search lets the outer 3 to 4 Å of each crystal mix, which for a reactive metal can take up most or all of the contact, as that may be only 11 Å thick", "the search is short and can miss the lowest arrangement, and the barriers have no image lowering or band bending", "the k-mesh is shifted to leave out the zone's centre, so states at a band's very edge aren't sampled; a negative barrier means that the Fermi level lies in the band, and its size is rough", "VASP supplied the band edges' small steps from the k-mesh to the true extrema, and the spin–orbit shift", "the search could add or remove outer atoms, so the element that meets the contact needn't be the one that usually ends this face", "the comparison with measurements above has no II–VI crystal; in a separate one, electron barriers on ZnS, ZnTe and CdTe were nearly 0.4 eV too low"], "caution": "Some of these results are doubtful; see the notes after them.", "electron_barrier_eV": -0.12, "hole_barrier_eV": 1.54, "hse06_band_gap_eV": 1.41, "interface_energy_J_per_m2": 1.37, "interface_energy_with_no_reservoir_J_per_m2": 1.89, "values_are": "means over the cells", "cells_without_a_result": 0, "barrier_standard_error_eV": 0.17, "barrier_standard_error_is": "from these cells' scatter", "chemical_potentials_against_the_elements_eV": {"Cd": -0.76, "Se": -0.76, "Cr": -0.03, "Ga": -0.1}, "cells": [{"contact_face": "(111)", "contact_strains_percent": [3.1, 3.1], "area_angstrom2": 114.5, "formula": "Cd48Cr81Ga29Se57", "electron_barrier_eV": 0.05, "hole_barrier_eV": 1.36, "interface_energy_J_per_m2": 1.43, "rough_electron_barrier_at_the_opposite_face_eV": -0.15, "depth_of_the_deepest_atom_whose_bonding_differs_from_the_bulks_angstrom": 4.0, "k_mesh": [4, 4, 1], "largest_force_eV_per_angstrom": 0.085, "relaxation_settled": true, "thickest_mixed_layer_angstrom": 0.9, "contact_atoms": 110, "contact_atoms_over_3.6_angstrom_from_the_semiconductors": 69, "structure_from_the_learned_potential": {"lattice_angstrom": [[8.692, 7.528, 0.0], [-10.865, 3.764, 0.0], [1.946, -4.054, 38.511]], "species": ["Cr", "Cr", "Cr", "Cr", "Cr", "Cr", "Cr", "Cr", "Cr", "Ga", "Ga", "Ga", "Cr", "Cr", "Cr", "Cr", "Cr", "Cr", "Cr", "Cr", "Cr", "Ga", "Ga", "Ga", "Cr", "Cr", "Cr", "Cr", "Cr", "Cr", "Cr", "Cr", "Cr", "Se", "Se", "Se", "Se", "Ga", "Ga", "Ga", "Se", "Se", "Se", "Cd", "Cd", "Cd", "Cd", "Cd", "Cd", "Cd", "Se", "Se", "Se", "Se", "Se", "Se", "Se", "Cd", "Cd", "Cd", "Cd", "Cd", "Cd", "Cd", "Se", "Se", "Se", "Se", "Se", "Se", "Se", "Cd", "Cd", "Cd", "Cd", "Cd", "Cd", "Cd", "Se", "Se", "Se", "Se", "Se", "Se", "Se", "Cd", "Cd", "Cd", "Cd", "Cd", "Cd", "Cd", "Se", "Se", "Se", "Se", "Se", "Se", "Se", "Cd", "Cd", "Cd", "Cd", "Cd", "Cd", "Cd", "Se", "Se", "Se", "Se", "Se", "Se", "Se", "Cd", "Cd", "Cd", "Cd", "Cd", "Cd", "Cd", "Se", "Se", "Se", "Se", "Se", "Se", "Se", "Cd", "Cd", "Cd", "Cd", "Cd", "Cd", "Se", "Se", "Se", "Se", "Se", "Se", "Se", "Ga", "Ga", "Se", "Cr", "Cr", "Cr", "Cr", "Cr", "Cr", "Cr", "Cr", "Cr", "Ga", "Ga", "Ga", "Cr", "Cr", "Cr", "Cr", "Cr", "Cr", "Cr", "Cr", "Cr", "Ga", "Ga", "Ga", "Cr", "Cr", "Cr", "Cr", "Cr", "Cr", "Cr", "Cr", "Cr", "Ga", "Ga", "Ga", "Cr", "Cr", "Cr", "Cr", "Cr", "Cr", "Cr", "Cr", "Cr", "Ga", "Ga", "Ga", "Cr", "Cr", "Cr", "Cr", "Cr", "Cr", "Cr", "Cr", "Cr", "Ga", "Ga", "Ga", "Cr", "Cr", "Cr", "Cr", "Cr", "Cr", "Cr", "Cr", "Cr", "Ga", "Ga", "Ga"], "cartesian_positions_angstrom": [[-1.742, 10.216, -16.128], [-7.648, 6.124, -16.11], [-3.874, 8.275, -16.082], [2.606, 5.175, -16.066], [0.476, 3.263, -16.069], [-1.133, 7.359, -16.054], [5.364, 8.65, -16.066], [2.667, 9.516, -16.038], [-3.914, 3.941, -16.049], [-0.822, 1.113, -15.546], [-5.124, 6.108, -15.499], [1.377, 7.347, -15.472], [-9.212, 4.845, -14.793], [0.071, 5.23, -14.766], [-2.623, 6.04, -14.768], [4.513, 4.474, -14.743], [0.146, 9.502, -14.745], [6.641, 6.521, -14.726], [-6.423, 3.99, -14.697], [-1.968, 3.268, -14.708], [3.827, 7.305, -14.616], [-2.246, 8.681, -14.133], [2.154, 3.585, -14.113], [-4.386, 2.387, -14.068], [-1.888, 11.185, -13.697], [-6.781, 5.775, -13.661], [1.804, 8.996, -13.609], [-0.292, 2.638, -13.606], [-4.642, 7.602, -13.569], [-0.253, 6.996, -13.57], [6.342, 8.233, -13.576], [2.437, 6.24, -13.473], [-4.126, 5.027, -13.467], [-8.212, 3.612, -12.868], [5.114, 5.95, -12.822], [0.519, 4.617, -12.422], [-2.436, 6.699, -12.41], [-2.489, 3.431, -12.243], [3.922, 8.264, -11.989], [-5.59, 3.458, -11.935], [-0.651, 0.944, -11.781], [1.2, 7.647, -11.71], [-5.527, 6.301, -11.688], [-2.226, 3.66, -9.647], [-6.38, 3.701, -9.405], [4.347, 7.684, -9.451], [-0.056, 0.08, -9.233], [0.064, 7.521, -9.15], [-4.408, 7.394, -9.198], [2.177, 3.779, -8.805], [-8.614, 4.951, -8.506], [4.384, 5.127, -8.502], [-4.241, 4.936, -8.378], [-2.203, 8.786, -8.579], [-2.215, 1.29, -8.373], [-0.108, 4.976, -8.486], [2.186, 8.803, -8.336], [-8.692, 5.018, -5.757], [4.346, 5.018, -5.757], [-4.346, 5.018, -5.757], [-2.173, 8.782, -5.757], [-2.173, 1.255, -5.757], [0.0, 5.018, -5.757], [2.173, 8.782, -5.757], [-6.519, 3.764, -4.877], [-4.346, 7.528, -4.877], [-2.173, 3.764, -4.877], [0.0, 7.528, -4.877], [0.0, 0.0, -4.877], [2.173, 3.764, -4.877], [4.346, 7.528, -4.877], [-6.519, 3.764, -2.212], [-4.346, 7.528, -2.212], [-2.173, 3.764, -2.212], [0.0, 7.528, -2.212], [0.0, 0.0, -2.212], [2.173, 3.764, -2.212], [4.346, 7.528, -2.212], [-8.692, 5.018, -1.332], [4.346, 5.018, -1.332], [-4.346, 5.018, -1.332], [-2.173, 8.782, -1.332], [-2.173, 1.255, -1.332], [0.0, 5.018, -1.332], [2.173, 8.782, -1.332], [-8.692, 5.018, 1.332], [4.346, 5.018, 1.332], [-4.346, 5.018, 1.332], [-2.173, 8.782, 1.332], [-2.173, 1.255, 1.332], [0.0, 5.018, 1.332], [2.173, 8.782, 1.332], [-6.519, 3.764, 2.212], [-4.346, 7.528, 2.212], [-2.173, 3.764, 2.212], [0.0, 7.528, 2.212], [0.0, 0.0, 2.212], [2.173, 3.764, 2.212], [4.346, 7.528, 2.212], [-6.519, 3.764, 4.877], [-4.346, 7.528, 4.877], [-2.173, 3.764, 4.877], [0.0, 7.528, 4.877], [0.0, 0.0, 4.877], [2.173, 3.764, 4.877], [4.346, 7.528, 4.877], [-8.692, 5.018, 5.757], [4.346, 5.018, 5.757], [-4.346, 5.018, 5.757], [-2.173, 8.782, 5.757], [-2.173, 1.255, 5.757], [0.0, 5.018, 5.757], [2.173, 8.782, 5.757], [-8.619, 5.014, 8.368], [4.362, 5.013, 8.418], [-4.498, 4.957, 8.381], [-2.118, 8.794, 8.404], [-2.111, 1.281, 8.445], [-0.056, 5.018, 8.409], [2.121, 8.943, 8.386], [4.32, 7.561, 9.181], [-6.568, 3.791, 9.474], [2.151, 3.804, 9.284], [-2.115, 11.269, 9.329], [-4.296, 7.515, 9.294], [-2.268, 3.799, 9.352], [0.053, 7.494, 9.391], [-9.362, 3.882, 11.645], [3.682, 7.588, 11.667], [1.662, 2.84, 11.716], [-3.107, 4.309, 11.817], [-3.634, 7.426, 11.812], [0.527, 7.209, 11.975], [-0.546, 4.518, 12.89], [6.097, 6.063, 12.88], [-6.866, 3.399, 13.029], [-1.283, 8.98, 13.018], [-3.615, 1.953, 13.088], [-6.02, 6.802, 13.576], [2.409, 4.903, 13.679], [2.432, 7.486, 14.006], [-3.669, 5.817, 14.024], [0.266, 0.881, 14.229], [-3.508, 8.602, 14.68], [0.272, 6.002, 14.742], [4.577, 5.515, 14.753], [0.664, 3.328, 14.802], [6.666, 7.396, 14.798], [-5.646, 2.306, 14.813], [0.276, 10.457, 14.818], [-6.307, 4.847, 14.884], [-1.854, 4.258, 14.914], [-0.998, 8.245, 15.398], [3.202, 3.209, 15.519], [-3.179, 2.076, 15.492], [-4.947, 7.148, 15.884], [-8.842, 4.746, 15.999], [4.224, 7.263, 15.984], [-4.574, 4.284, 16.0], [2.01, 5.565, 16.012], [-2.215, 6.026, 16.014], [-2.424, 10.526, 16.035], [1.543, 8.435, 16.063], [-0.645, 2.167, 16.089], [6.181, 5.794, 16.709], [-0.249, 4.594, 16.793], [-6.864, 3.32, 16.785], [-0.512, 9.884, 17.32], [0.097, 7.076, 17.326], [-6.446, 5.798, 17.344], [-2.683, 8.063, 17.315], [3.883, 4.871, 17.346], [-4.869, 1.761, 17.336], [-2.635, 3.657, 17.368], [-2.145, 0.763, 17.37], [1.635, 2.99, 17.402], [2.609, 7.076, 17.956], [-3.932, 5.859, 17.908], [0.396, 0.78, 17.966], [-5.147, 3.64, 18.604], [-3.001, 9.871, 18.582], [1.402, 4.871, 18.624], [-7.961, 4.6, 18.623], [5.112, 7.11, 18.595], [-1.432, 5.854, 18.614], [1.293, 9.219, 18.607], [-5.222, 7.978, 18.595], [-0.884, 2.957, 18.616], [3.336, 3.29, 19.282], [-3.221, 2.063, 19.279], [-1.041, 8.319, 19.259], [-9.354, 3.295, 19.881], [3.683, 5.791, 19.891], [-2.836, 4.589, 19.88], [-5.545, 5.503, 19.89], [-1.245, 0.483, 19.895], [0.957, 6.766, 19.891], [3.128, 8.651, 19.891], [-3.398, 7.391, 19.886], [0.973, 2.372, 19.886], [-6.828, 3.315, 20.499], [6.198, 5.824, 20.508], [-0.291, 4.553, 20.505], [-5.872, 7.421, 21.191], [-1.528, 2.396, 21.17], [0.655, 8.655, 21.148], [2.209, 4.585, 21.166], [-4.334, 3.35, 21.18], [-2.193, 9.595, 21.156], [-8.087, 5.45, 21.186], [4.952, 7.968, 21.185], [-1.587, 6.698, 21.157], [2.614, 7.058, 21.826], [-3.936, 5.833, 21.863], [0.415, 0.779, 21.813]]}, "structure_relaxed_in_r2scan": {"lattice_angstrom": [[8.692, 7.528, 0.0], [-10.865, 3.764, 0.0], [1.94, -4.076, 38.529]], "species": ["Cr", "Cr", "Cr", "Cr", "Cr", "Cr", "Cr", "Cr", "Cr", "Ga", "Ga", "Ga", "Cr", "Cr", "Cr", "Cr", "Cr", "Cr", "Cr", "Cr", "Cr", "Ga", "Ga", "Ga", "Cr", "Cr", "Cr", "Cr", "Cr", "Cr", "Cr", "Cr", "Cr", "Se", "Se", "Se", "Se", "Ga", "Ga", "Ga", "Se", "Se", "Se", "Cd", "Cd", "Cd", "Cd", "Cd", "Cd", "Cd", "Se", "Se", "Se", "Se", "Se", "Se", "Se", "Cd", "Cd", "Cd", "Cd", "Cd", "Cd", "Cd", "Se", "Se", "Se", "Se", "Se", "Se", "Se", "Cd", "Cd", "Cd", "Cd", "Cd", "Cd", "Cd", "Se", "Se", "Se", "Se", "Se", "Se", "Se", "Cd", "Cd", "Cd", "Cd", "Cd", "Cd", "Cd", "Se", "Se", "Se", "Se", "Se", "Se", "Se", "Cd", "Cd", "Cd", "Cd", "Cd", "Cd", "Cd", "Se", "Se", "Se", "Se", "Se", "Se", "Se", "Cd", "Cd", "Cd", "Cd", "Cd", "Cd", "Cd", "Se", "Se", "Se", "Se", "Se", "Se", "Se", "Cd", "Cd", "Cd", "Cd", "Cd", "Cd", "Se", "Se", "Se", "Se", "Se", "Se", "Se", "Ga", "Ga", "Se", "Cr", "Cr", "Cr", "Cr", "Cr", "Cr", "Cr", "Cr", "Cr", "Ga", "Ga", "Ga", "Cr", "Cr", "Cr", "Cr", "Cr", "Cr", "Cr", "Cr", "Cr", "Ga", "Ga", "Ga", "Cr", "Cr", "Cr", "Cr", "Cr", "Cr", "Cr", "Cr", "Cr", "Ga", "Ga", "Ga", "Cr", "Cr", "Cr", "Cr", "Cr", "Cr", "Cr", "Cr", "Cr", "Ga", "Ga", "Ga", "Cr", "Cr", "Cr", "Cr", "Cr", "Cr", "Cr", "Cr", "Cr", "Ga", "Ga", "Ga", "Cr", "Cr", "Cr", "Cr", "Cr", "Cr", "Cr", "Cr", "Cr", "Ga", "Ga", "Ga"], "cartesian_positions_angstrom": [[-1.743, 10.217, -16.126], [-7.634, 6.142, -16.08], [-3.883, 8.268, -16.104], [2.618, 5.18, -16.026], [0.476, 3.263, -16.04], [-1.128, 7.362, -16.052], [5.368, 8.654, -16.066], [2.661, 9.504, -16.033], [-3.898, 3.951, -16.035], [-0.826, 1.104, -15.502], [-5.128, 6.108, -15.45], [1.382, 7.347, -15.431], [-9.212, 4.852, -14.752], [0.059, 5.213, -14.722], [-2.606, 6.065, -14.767], [4.5, 4.501, -14.759], [0.098, 9.513, -14.749], [6.631, 6.519, -14.732], [-6.4, 3.965, -14.704], [-1.97, 3.287, -14.699], [3.864, 7.327, -14.643], [-2.277, 8.673, -14.149], [2.157, 3.599, -14.091], [-4.365, 2.382, -14.082], [-1.845, 11.136, -13.668], [-6.854, 5.69, -13.634], [1.846, 9.017, -13.596], [-0.271, 2.636, -13.572], [-4.585, 7.606, -13.541], [-0.303, 7.022, -13.565], [6.299, 8.22, -13.556], [2.431, 6.212, -13.443], [-4.096, 4.975, -13.447], [-8.189, 3.612, -12.823], [5.086, 5.924, -12.818], [0.551, 4.573, -12.363], [-2.439, 6.687, -12.388], [-2.439, 3.49, -12.224], [3.94, 8.242, -12.044], [-5.573, 3.409, -11.95], [-0.692, 0.893, -11.802], [1.178, 7.62, -11.744], [-5.51, 6.268, -11.743], [-2.233, 3.654, -9.642], [-6.378, 3.709, -9.477], [4.317, 7.697, -9.529], [-0.058, 0.083, -9.198], [0.069, 7.505, -9.131], [-4.422, 7.414, -9.155], [2.176, 3.77, -8.803], [-8.612, 4.951, -8.486], [4.365, 5.136, -8.489], [-4.254, 4.954, -8.365], [-2.199, 8.781, -8.549], [-2.233, 1.27, -8.363], [-0.102, 4.963, -8.454], [2.174, 8.818, -8.331], [-8.692, 5.018, -5.757], [4.346, 5.018, -5.757], [-4.346, 5.018, -5.757], [-2.173, 8.782, -5.757], [-2.173, 1.255, -5.757], [0.0, 5.018, -5.757], [2.173, 8.782, -5.757], [-6.519, 3.764, -4.877], [-4.346, 7.528, -4.877], [-2.173, 3.764, -4.877], [0.0, 7.528, -4.877], [0.0, 0.0, -4.877], [2.173, 3.764, -4.877], [4.346, 7.528, -4.877], [-6.519, 3.764, -2.212], [-4.346, 7.528, -2.212], [-2.173, 3.764, -2.212], [0.0, 7.528, -2.212], [0.0, 0.0, -2.212], [2.173, 3.764, -2.212], [4.346, 7.528, -2.212], [-8.692, 5.018, -1.332], [4.346, 5.018, -1.332], [-4.346, 5.018, -1.332], [-2.173, 8.782, -1.332], [-2.173, 1.255, -1.332], [0.0, 5.018, -1.332], [2.173, 8.782, -1.332], [-8.692, 5.018, 1.332], [4.346, 5.018, 1.332], [-4.346, 5.018, 1.332], [-2.173, 8.782, 1.332], [-2.173, 1.255, 1.332], [0.0, 5.018, 1.332], [2.173, 8.782, 1.332], [-6.519, 3.764, 2.212], [-4.346, 7.528, 2.212], [-2.173, 3.764, 2.212], [0.0, 7.528, 2.212], [0.0, 0.0, 2.212], [2.173, 3.764, 2.212], [4.346, 7.528, 2.212], [-6.519, 3.764, 4.877], [-4.346, 7.528, 4.877], [-2.173, 3.764, 4.877], [0.0, 7.528, 4.877], [0.0, 0.0, 4.877], [2.173, 3.764, 4.877], [4.346, 7.528, 4.877], [-8.692, 5.018, 5.757], [4.346, 5.018, 5.757], [-4.346, 5.018, 5.757], [-2.173, 8.782, 5.757], [-2.173, 1.255, 5.757], [0.0, 5.018, 5.757], [2.173, 8.782, 5.757], [-8.606, 5.056, 8.387], [4.342, 5.033, 8.433], [-4.469, 4.981, 8.393], [-2.114, 8.771, 8.41], [-2.153, 1.327, 8.46], [-0.014, 5.035, 8.431], [2.126, 8.951, 8.4], [4.311, 7.579, 9.192], [-6.548, 3.811, 9.455], [2.169, 3.815, 9.336], [-2.145, 11.286, 9.196], [-4.304, 7.539, 9.287], [-2.242, 3.842, 9.371], [0.057, 7.516, 9.404], [-9.545, 3.856, 11.556], [3.673, 7.667, 11.705], [1.853, 2.742, 11.826], [-3.062, 4.424, 11.85], [-3.628, 7.453, 11.821], [0.572, 7.288, 12.022], [-0.532, 4.469, 13.024], [6.004, 6.063, 12.88], [-6.947, 3.315, 13.002], [-1.323, 9.03, 12.969], [-3.651, 2.075, 13.072], [-6.054, 6.682, 13.516], [2.411, 4.957, 13.673], [2.42, 7.545, 14.033], [-3.683, 5.921, 14.044], [0.296, 0.875, 14.236], [-3.477, 8.752, 14.654], [0.282, 6.049, 14.761], [4.547, 5.535, 14.792], [0.675, 3.267, 14.833], [6.76, 7.293, 14.802], [-5.597, 2.44, 14.811], [0.331, 10.343, 14.832], [-6.394, 4.769, 14.847], [-1.984, 4.238, 14.954], [-1.053, 8.235, 15.434], [3.208, 3.201, 15.535], [-3.178, 1.992, 15.49], [-4.994, 7.112, 15.918], [-8.834, 4.709, 16.019], [4.218, 7.224, 16.016], [-4.546, 4.236, 15.988], [2.011, 5.554, 16.037], [-2.244, 6.022, 16.053], [-2.387, 10.483, 16.074], [1.482, 8.414, 16.084], [-0.628, 2.134, 16.131], [6.191, 5.748, 16.738], [-0.255, 4.583, 16.763], [-6.86, 3.315, 16.826], [-0.489, 9.838, 17.372], [0.089, 7.072, 17.344], [-6.44, 5.806, 17.35], [-2.672, 8.016, 17.381], [3.865, 4.856, 17.362], [-4.883, 1.762, 17.345], [-2.611, 3.625, 17.365], [-2.151, 0.708, 17.37], [1.642, 2.958, 17.412], [2.6, 7.072, 17.979], [-3.954, 5.811, 17.93], [0.403, 0.753, 17.989], [-5.147, 3.604, 18.641], [-2.997, 9.855, 18.617], [1.388, 4.863, 18.626], [-7.967, 4.589, 18.656], [5.117, 7.078, 18.617], [-1.455, 5.828, 18.615], [1.303, 9.206, 18.648], [-5.228, 7.96, 18.621], [-0.884, 2.938, 18.617], [3.328, 3.287, 19.306], [-3.211, 2.036, 19.286], [-1.032, 8.286, 19.314], [-9.351, 3.273, 19.909], [3.672, 5.778, 19.92], [-2.828, 4.566, 19.907], [-5.565, 5.492, 19.914], [-1.236, 0.457, 19.922], [0.963, 6.734, 19.921], [3.134, 8.64, 19.923], [-3.396, 7.374, 19.9], [0.979, 2.35, 19.91], [-6.829, 3.308, 20.537], [6.193, 5.802, 20.535], [-0.292, 4.534, 20.506], [-5.882, 7.385, 21.226], [-1.54, 2.369, 21.184], [0.648, 8.649, 21.195], [2.209, 4.57, 21.205], [-4.328, 3.316, 21.21], [-2.187, 9.591, 21.188], [-8.11, 5.452, 21.205], [4.943, 7.957, 21.204], [-1.603, 6.677, 21.198], [2.604, 7.054, 21.87], [-3.946, 5.813, 21.878], [0.418, 0.766, 21.844]]}}, {"contact_face": "(110)", "contact_strains_percent": [4.4, -6.5], "area_angstrom2": 114.5, "formula": "Cd49Cr97Ga33Se59", "electron_barrier_eV": -0.29, "hole_barrier_eV": 1.71, "interface_energy_J_per_m2": 1.31, "rough_electron_barrier_at_the_opposite_face_eV": -0.21, "depth_of_the_deepest_atom_whose_bonding_differs_from_the_bulks_angstrom": 3.9, "k_mesh": [4, 2, 1], "largest_force_eV_per_angstrom": 0.107, "relaxation_settled": true, "thickest_mixed_layer_angstrom": 1.3, "contact_atoms": 130, "contact_atoms_over_3.6_angstrom_from_the_semiconductors": 89, "structure_from_the_learned_potential": {"lattice_angstrom": [[6.519, 3.764, 0.0], [-10.865, 11.292, 0.0], [2.436, -3.296, 40.845]], "species": ["Cr", "Cr", "Cr", "Cr", "Cr", "Cr", "Cr", "Cr", "Ga", "Ga", "Ga", "Ga", "Ga", "Ga", "Ga", "Ga", "Cr", "Cr", "Cr", "Cr", "Cr", "Cr", "Cr", "Cr", "Cr", "Cr", "Cr", "Cr", "Cr", "Cr", "Cr", "Cr", "Cr", "Cr", "Cr", "Cr", "Cr", "Ga", "Se", "Se", "Se", "Se", "Se", "Se", "Se", "Se", "Cd", "Cd", "Cd", "Cd", "Cd", "Cd", "Cd", "Se", "Se", "Se", "Se", "Se", "Se", "Se", "Cd", "Cd", "Cd", "Cd", "Cd", "Cd", "Cd", "Se", "Se", "Se", "Se", "Se", "Se", "Se", "Cd", "Cd", "Cd", "Cd", "Cd", "Cd", "Cd", "Se", "Se", "Se", "Se", "Se", "Se", "Se", "Cd", "Cd", "Cd", "Cd", "Cd", "Cd", "Cd", "Se", "Se", "Se", "Se", "Se", "Se", "Se", "Cd", "Cd", "Cd", "Cd", "Cd", "Cd", "Cd", "Se", "Se", "Se", "Se", "Se", "Se", "Se", "Cd", "Cd", "Cd", "Cd", "Cd", "Cd", "Cd", "Se", "Se", "Se", "Se", "Se", "Se", "Se", "Cd", "Cd", "Cd", "Cd", "Cd", "Cd", "Cd", "Se", "Se", "Se", "Se", "Se", "Se", "Se", "Ga", "Ga", "Se", "Cr", "Cr", "Cr", "Ga", "Ga", "Ga", "Ga", "Ga", "Ga", "Se", "Cr", "Cr", "Cr", "Cr", "Cr", "Cr", "Cr", "Cr", "Cr", "Cr", "Cr", "Cr", "Cr", "Cr", "Cr", "Cr", "Cr", "Cr", "Cr", "Cr", "Cr", "Cr", "Cr", "Cr", "Cr", "Ga", "Ga", "Ga", "Ga", "Ga", "Ga", "Ga", "Ga", "Cr", "Cr", "Cr", "Cr", "Cr", "Cr", "Cr", "Cr", "Cr", "Cr", "Cr", "Cr", "Cr", "Cr", "Cr", "Cr", "Cr", "Cr", "Cr", "Cr", "Cr", "Cr", "Cr", "Cr", "Ga", "Ga", "Ga", "Ga", "Ga", "Ga", "Ga", "Ga", "Cr", "Cr", "Cr", "Cr", "Cr", "Cr", "Cr", "Cr", "Cr", "Cr", "Cr", "Cr", "Cr", "Cr", "Cr", "Cr"], "cartesian_positions_angstrom": [[-3.641, 7.325, -16.012], [-0.926, 7.836, -16.007], [-5.226, 9.705, -16.004], [5.037, 3.55, -15.903], [3.435, 5.905, -15.92], [-9.577, 11.648, -15.884], [-7.994, 9.108, -15.912], [0.682, 5.332, -15.864], [1.523, 7.545, -15.198], [-3.907, 13.223, -15.201], [-6.076, 7.578, -15.209], [-1.767, 5.704, -15.19], [-7.133, 11.284, -15.146], [-2.809, 9.436, -15.088], [2.605, 3.762, -15.004], [-0.641, 1.946, -14.978], [-4.21, 5.945, -14.316], [-0.351, 9.219, -14.304], [-4.69, 11.093, -14.277], [-1.996, 11.556, -14.295], [-2.587, 3.601, -14.237], [-6.314, 13.419, -14.203], [1.852, 1.566, -14.203], [0.102, 4.132, -14.207], [-0.024, -0.007, -13.581], [-0.142, 6.729, -13.59], [-2.281, 7.543, -13.571], [2.024, 5.745, -13.54], [-8.752, 10.27, -13.545], [-4.481, 8.47, -13.573], [-6.581, 9.428, -13.546], [4.218, 4.772, -13.448], [-6.287, 6.882, -12.844], [-2.161, 5.178, -12.81], [-4.079, 12.525, -12.821], [1.75, 8.294, -12.801], [-6.802, 11.821, -12.698], [2.212, 3.403, -12.312], [-1.696, 12.112, -11.943], [0.088, 5.006, -11.919], [-9.148, 11.986, -11.894], [3.551, 6.73, -11.849], [-0.606, 8.485, -11.877], [-4.901, 10.336, -11.913], [5.079, 2.782, -11.829], [-3.934, 6.752, -11.805], [2.174, 3.65, -9.636], [-6.599, 11.374, -9.728], [-0.058, 7.488, -9.241], [-2.124, 11.418, -9.155], [0.036, -0.007, -8.998], [-2.145, 3.697, -9.117], [-4.358, 7.525, -9.132], [2.233, 1.256, -8.407], [-6.466, 8.922, -8.462], [-4.411, 12.487, -8.471], [-4.369, 4.968, -8.44], [-2.187, 8.858, -8.454], [4.276, 4.933, -8.445], [0.048, 4.978, -8.448], [2.173, 1.255, -5.757], [-6.519, 8.782, -5.757], [-4.346, 12.546, -5.757], [-4.346, 5.018, -5.757], [-2.173, 8.782, -5.757], [4.346, 5.018, -5.757], [0.0, 5.018, -5.757], [-6.519, 11.292, -4.877], [-4.346, 7.528, -4.877], [-2.173, 11.292, -4.877], [-2.173, 3.764, -4.877], [0.0, 7.528, -4.877], [0.0, 0.0, -4.877], [2.173, 3.764, -4.877], [-6.519, 11.292, -2.212], [-4.346, 7.528, -2.212], [-2.173, 11.292, -2.212], [-2.173, 3.764, -2.212], [0.0, 7.528, -2.212], [0.0, 0.0, -2.212], [2.173, 3.764, -2.212], [2.173, 1.255, -1.332], [-6.519, 8.782, -1.332], [-4.346, 12.546, -1.332], [-4.346, 5.018, -1.332], [-2.173, 8.782, -1.332], [4.346, 5.018, -1.332], [0.0, 5.018, -1.332], [2.173, 1.255, 1.332], [-6.519, 8.782, 1.332], [-4.346, 12.546, 1.332], [-4.346, 5.018, 1.332], [-2.173, 8.782, 1.332], [4.346, 5.018, 1.332], [0.0, 5.018, 1.332], [-6.519, 11.292, 2.212], [-4.346, 7.528, 2.212], [-2.173, 11.292, 2.212], [-2.173, 3.764, 2.212], [0.0, 7.528, 2.212], [0.0, 0.0, 2.212], [2.173, 3.764, 2.212], [-6.519, 11.292, 4.877], [-4.346, 7.528, 4.877], [-2.173, 11.292, 4.877], [-2.173, 3.764, 4.877], [0.0, 7.528, 4.877], [0.0, 0.0, 4.877], [2.173, 3.764, 4.877], [2.173, 1.255, 5.757], [-6.519, 8.782, 5.757], [-4.346, 12.546, 5.757], [-4.346, 5.018, 5.757], [-2.173, 8.782, 5.757], [4.346, 5.018, 5.757], [0.0, 5.018, 5.757], [2.202, 1.31, 8.39], [-6.457, 8.788, 8.389], [-4.397, 12.585, 8.407], [-4.298, 5.046, 8.392], [-2.232, 8.704, 8.396], [4.28, 5.028, 8.412], [0.053, 4.955, 8.395], [-2.172, 11.273, 9.077], [0.022, 7.516, 9.169], [0.004, 0.069, 9.225], [-2.148, 3.774, 9.316], [-6.544, 11.278, 9.337], [-4.372, 7.492, 9.455], [2.171, 3.754, 9.467], [-2.129, 11.243, 11.658], [0.137, 7.458, 11.743], [0.085, 0.205, 11.842], [-2.075, 3.79, 11.949], [-6.707, 11.163, 11.991], [-4.515, 7.369, 12.152], [2.126, 3.766, 12.174], [-4.369, 12.592, 12.281], [-2.192, 8.713, 12.557], [4.384, 5.015, 12.879], [-6.699, 8.664, 12.953], [-4.298, 4.8, 13.012], [-0.042, 5.183, 13.049], [-8.675, 12.534, 13.151], [-3.771, 12.89, 14.548], [-1.789, 9.377, 14.844], [-5.203, 10.63, 15.164], [-0.105, 6.63, 15.245], [2.559, 7.292, 15.267], [4.167, 5.068, 15.323], [-7.188, 8.819, 15.686], [0.725, 8.961, 15.741], [1.722, 4.988, 15.747], [6.164, 3.6, 15.782], [-8.13, 12.608, 15.796], [-1.406, 3.431, 15.796], [-2.635, 7.019, 15.92], [-3.139, 11.036, 16.222], [-2.815, 13.448, 16.699], [3.675, 3.586, 16.677], [-3.426, 4.835, 16.704], [-5.631, 12.476, 16.757], [-0.595, 5.547, 16.741], [-5.01, 7.399, 16.813], [-0.966, 10.405, 16.822], [0.899, 2.869, 16.851], [-5.253, 9.876, 17.513], [1.262, 7.055, 17.508], [-3.082, 8.966, 17.555], [-0.97, 1.489, 17.592], [3.382, 6.117, 17.559], [-7.43, 10.845, 17.602], [-0.904, 8.014, 17.595], [-9.661, 11.821, 17.708], [-5.053, 13.924, 18.27], [-3.355, 11.566, 18.317], [-5.497, 5.911, 18.289], [1.501, 4.458, 18.29], [-7.18, 8.319, 18.312], [3.135, 2.058, 18.345], [-1.251, 3.94, 18.41], [-2.793, 6.44, 18.417], [-9.106, 9.916, 19.233], [-4.74, 8.058, 19.226], [3.936, 4.237, 19.183], [-0.353, 6.115, 19.181], [-5.774, 11.766, 19.205], [-1.442, 9.907, 19.226], [0.693, 2.371, 19.279], [-3.672, 4.264, 19.164], [-8.221, 12.068, 20.022], [-3.873, 10.206, 19.995], [-1.765, 2.663, 19.978], [0.444, 8.285, 20.024], [-6.655, 9.632, 20.034], [-2.287, 7.724, 19.982], [-0.158, 0.205, 20.05], [2.053, 5.856, 20.006], [-2.006, 11.8, 20.83], [-4.189, 6.138, 20.798], [-6.369, 13.656, 20.818], [0.154, 4.264, 20.808], [-6.351, 7.092, 20.865], [-2.02, 5.196, 20.826], [-4.193, 12.729, 20.881], [2.338, 3.308, 20.867], [-8.814, 10.56, 21.673], [-4.468, 8.699, 21.659], [4.21, 4.89, 21.654], [-0.115, 6.826, 21.6], [-6.08, 11.116, 21.651], [-1.719, 9.27, 21.664], [0.429, 1.669, 21.649], [2.607, 7.35, 21.6], [-3.651, 10.858, 22.479], [0.715, 8.959, 22.47], [-7.997, 12.708, 22.499], [-1.478, 3.301, 22.425], [-6.898, 8.982, 22.5], [-2.542, 7.096, 22.423], [-4.73, 14.582, 22.488], [1.779, 5.213, 22.432], [-2.814, 13.001, 23.343], [-4.977, 7.37, 23.249], [3.694, 3.596, 23.237], [-0.655, 5.459, 23.269], [-1.206, 10.57, 23.242], [-3.366, 4.946, 23.244], [-5.562, 12.446, 23.346], [0.963, 3.06, 23.262], [-3.102, 8.961, 24.066], [1.236, 7.059, 24.063], [-7.446, 10.842, 24.158], [-0.936, 1.43, 24.05], [-0.933, 8.001, 24.111], [3.414, 6.14, 24.083], [-5.256, 9.926, 24.173], [-9.637, 11.754, 24.155]]}, "structure_relaxed_in_r2scan": {"lattice_angstrom": [[6.519, 3.764, 0.0], [-10.865, 11.292, 0.0], [2.41, -3.315, 40.882]], "species": ["Cr", "Cr", "Cr", "Cr", "Cr", "Cr", "Cr", "Cr", "Ga", "Ga", "Ga", "Ga", "Ga", "Ga", "Ga", "Ga", "Cr", "Cr", "Cr", "Cr", "Cr", "Cr", "Cr", "Cr", "Cr", "Cr", "Cr", "Cr", "Cr", "Cr", "Cr", "Cr", "Cr", "Cr", "Cr", "Cr", "Cr", "Ga", "Se", "Se", "Se", "Se", "Se", "Se", "Se", "Se", "Cd", "Cd", "Cd", "Cd", "Cd", "Cd", "Cd", "Se", "Se", "Se", "Se", "Se", "Se", "Se", "Cd", "Cd", "Cd", "Cd", "Cd", "Cd", "Cd", "Se", "Se", "Se", "Se", "Se", "Se", "Se", "Cd", "Cd", "Cd", "Cd", "Cd", "Cd", "Cd", "Se", "Se", "Se", "Se", "Se", "Se", "Se", "Cd", "Cd", "Cd", "Cd", "Cd", "Cd", "Cd", "Se", "Se", "Se", "Se", "Se", "Se", "Se", "Cd", "Cd", "Cd", "Cd", "Cd", "Cd", "Cd", "Se", "Se", "Se", "Se", "Se", "Se", "Se", "Cd", "Cd", "Cd", "Cd", "Cd", "Cd", "Cd", "Se", "Se", "Se", "Se", "Se", "Se", "Se", "Cd", "Cd", "Cd", "Cd", "Cd", "Cd", "Cd", "Se", "Se", "Se", "Se", "Se", "Se", "Se", "Ga", "Ga", "Se", "Cr", "Cr", "Cr", "Ga", "Ga", "Ga", "Ga", "Ga", "Ga", "Se", "Cr", "Cr", "Cr", "Cr", "Cr", "Cr", "Cr", "Cr", "Cr", "Cr", "Cr", "Cr", "Cr", "Cr", "Cr", "Cr", "Cr", "Cr", "Cr", "Cr", "Cr", "Cr", "Cr", "Cr", "Cr", "Ga", "Ga", "Ga", "Ga", "Ga", "Ga", "Ga", "Ga", "Cr", "Cr", "Cr", "Cr", "Cr", "Cr", "Cr", "Cr", "Cr", "Cr", "Cr", "Cr", "Cr", "Cr", "Cr", "Cr", "Cr", "Cr", "Cr", "Cr", "Cr", "Cr", "Cr", "Cr", "Ga", "Ga", "Ga", "Ga", "Ga", "Ga", "Ga", "Ga", "Cr", "Cr", "Cr", "Cr", "Cr", "Cr", "Cr", "Cr", "Cr", "Cr", "Cr", "Cr", "Cr", "Cr", "Cr", "Cr"], "cartesian_positions_angstrom": [[-3.623, 7.34, -16.037], [-0.89, 7.819, -16.03], [-5.233, 9.695, -16.037], [5.096, 3.532, -15.911], [3.458, 5.907, -15.934], [-9.576, 11.613, -15.892], [-7.968, 9.123, -15.923], [0.703, 5.344, -15.854], [1.561, 7.546, -15.185], [-3.896, 13.166, -15.194], [-6.077, 7.556, -15.21], [-1.763, 5.689, -15.193], [-7.107, 11.299, -15.134], [-2.777, 9.438, -15.119], [2.634, 3.748, -15.009], [-0.609, 1.92, -14.959], [-4.2, 5.954, -14.31], [-0.307, 9.203, -14.312], [-4.659, 11.052, -14.259], [-1.991, 11.532, -14.29], [-2.552, 3.599, -14.221], [-6.322, 13.423, -14.185], [1.883, 1.556, -14.194], [0.12, 4.115, -14.202], [0.086, -0.066, -13.56], [-0.191, 6.748, -13.618], [-2.243, 7.569, -13.565], [2.108, 5.734, -13.519], [-8.733, 10.263, -13.558], [-4.473, 8.501, -13.594], [-6.535, 9.386, -13.567], [4.116, 4.913, -13.411], [-6.254, 6.877, -12.836], [-2.128, 5.213, -12.805], [-4.074, 12.494, -12.813], [1.789, 8.367, -12.809], [-6.788, 11.769, -12.672], [2.219, 3.394, -12.336], [-1.671, 12.122, -11.949], [0.135, 5.056, -11.927], [-9.136, 12.002, -11.883], [3.592, 6.79, -11.798], [-0.562, 8.49, -11.834], [-4.874, 10.32, -11.864], [5.057, 2.852, -11.866], [-3.883, 6.793, -11.769], [2.186, 3.625, -9.697], [-6.655, 11.378, -9.785], [-0.067, 7.46, -9.254], [-2.161, 11.412, -9.154], [0.027, -0.001, -8.992], [-2.162, 3.72, -9.084], [-4.386, 7.564, -9.147], [2.217, 1.258, -8.37], [-6.505, 8.93, -8.438], [-4.448, 12.494, -8.459], [-4.393, 4.991, -8.421], [-2.185, 8.854, -8.419], [4.267, 4.938, -8.425], [0.057, 4.962, -8.418], [2.173, 1.255, -5.757], [-6.519, 8.782, -5.757], [-4.346, 12.546, -5.757], [-4.346, 5.018, -5.757], [-2.173, 8.782, -5.757], [4.346, 5.018, -5.757], [0.0, 5.018, -5.757], [-6.519, 11.292, -4.877], [-4.346, 7.528, -4.877], [-2.173, 11.292, -4.877], [-2.173, 3.764, -4.877], [0.0, 7.528, -4.877], [0.0, 0.0, -4.877], [2.173, 3.764, -4.877], [-6.519, 11.292, -2.212], [-4.346, 7.528, -2.212], [-2.173, 11.292, -2.212], [-2.173, 3.764, -2.212], [0.0, 7.528, -2.212], [0.0, 0.0, -2.212], [2.173, 3.764, -2.212], [2.173, 1.255, -1.332], [-6.519, 8.782, -1.332], [-4.346, 12.546, -1.332], [-4.346, 5.018, -1.332], [-2.173, 8.782, -1.332], [4.346, 5.018, -1.332], [0.0, 5.018, -1.332], [2.173, 1.255, 1.332], [-6.519, 8.782, 1.332], [-4.346, 12.546, 1.332], [-4.346, 5.018, 1.332], [-2.173, 8.782, 1.332], [4.346, 5.018, 1.332], [0.0, 5.018, 1.332], [-6.519, 11.292, 2.212], [-4.346, 7.528, 2.212], [-2.173, 11.292, 2.212], [-2.173, 3.764, 2.212], [0.0, 7.528, 2.212], [0.0, 0.0, 2.212], [2.173, 3.764, 2.212], [-6.519, 11.292, 4.877], [-4.346, 7.528, 4.877], [-2.173, 11.292, 4.877], [-2.173, 3.764, 4.877], [0.0, 7.528, 4.877], [0.0, 0.0, 4.877], [2.173, 3.764, 4.877], [2.173, 1.255, 5.757], [-6.519, 8.782, 5.757], [-4.346, 12.546, 5.757], [-4.346, 5.018, 5.757], [-2.173, 8.782, 5.757], [4.346, 5.018, 5.757], [0.0, 5.018, 5.757], [2.198, 1.319, 8.406], [-6.457, 8.793, 8.408], [-4.396, 12.601, 8.43], [-4.31, 5.072, 8.412], [-2.229, 8.715, 8.42], [4.279, 5.045, 8.43], [0.05, 4.968, 8.414], [-2.173, 11.286, 9.08], [0.025, 7.524, 9.178], [-0.002, 0.087, 9.224], [-2.156, 3.791, 9.305], [-6.545, 11.289, 9.313], [-4.371, 7.512, 9.454], [2.171, 3.766, 9.455], [-2.13, 11.311, 11.684], [0.168, 7.499, 11.785], [0.099, 0.241, 11.872], [-2.073, 3.832, 11.969], [-6.686, 11.208, 11.996], [-4.498, 7.421, 12.194], [2.106, 3.771, 12.195], [-4.378, 12.647, 12.266], [-2.164, 8.765, 12.537], [4.361, 5.041, 12.825], [-6.682, 8.716, 12.96], [-4.269, 4.86, 13.001], [-0.047, 5.197, 13.024], [-8.667, 12.557, 13.139], [-3.862, 12.944, 14.565], [-1.695, 9.431, 14.8], [-5.052, 10.627, 15.139], [-0.163, 6.562, 15.271], [2.612, 7.332, 15.255], [4.157, 5.063, 15.264], [-7.113, 8.852, 15.733], [0.699, 8.91, 15.775], [1.757, 5.009, 15.774], [6.08, 3.566, 15.86], [-8.143, 12.478, 15.809], [-1.384, 3.38, 15.844], [-2.701, 7.077, 15.905], [-3.018, 11.203, 16.208], [-2.791, 13.505, 16.678], [3.635, 3.502, 16.673], [-3.416, 4.796, 16.643], [-5.662, 12.479, 16.718], [-0.584, 5.518, 16.728], [-5.036, 7.38, 16.824], [-0.982, 10.407, 16.826], [0.969, 2.857, 16.849], [-5.179, 9.897, 17.503], [1.266, 7.027, 17.524], [-3.08, 8.94, 17.602], [-1.013, 1.476, 17.616], [3.369, 6.075, 17.561], [-7.44, 10.803, 17.62], [-0.925, 8.001, 17.624], [-9.69, 11.829, 17.726], [-5.04, 13.943, 18.277], [-3.339, 11.548, 18.293], [-5.49, 5.862, 18.264], [1.486, 4.445, 18.271], [-7.196, 8.334, 18.278], [3.117, 2.018, 18.324], [-1.218, 3.91, 18.386], [-2.808, 6.414, 18.385], [-9.119, 9.896, 19.236], [-4.774, 8.026, 19.211], [3.904, 4.188, 19.183], [-0.363, 6.098, 19.18], [-5.763, 11.773, 19.171], [-1.43, 9.932, 19.229], [0.69, 2.363, 19.28], [-3.66, 4.236, 19.152], [-8.23, 12.032, 20.045], [-3.889, 10.168, 20.022], [-1.778, 2.617, 19.984], [0.425, 8.27, 20.04], [-6.635, 9.63, 20.062], [-2.306, 7.749, 19.957], [-0.184, 0.205, 20.083], [2.063, 5.834, 20.023], [-2.014, 11.798, 20.852], [-4.2, 6.114, 20.796], [-6.376, 13.629, 20.836], [0.153, 4.246, 20.817], [-6.349, 7.085, 20.882], [-2.027, 5.182, 20.816], [-4.197, 12.712, 20.903], [2.327, 3.28, 20.889], [-8.823, 10.54, 21.674], [-4.451, 8.699, 21.66], [4.224, 4.877, 21.675], [-0.131, 6.812, 21.587], [-6.066, 11.1, 21.633], [-1.744, 9.25, 21.673], [0.406, 1.654, 21.653], [2.6, 7.326, 21.58], [-3.645, 10.853, 22.51], [0.708, 8.943, 22.48], [-7.997, 12.669, 22.527], [-1.482, 3.303, 22.437], [-6.9, 8.973, 22.522], [-2.56, 7.071, 22.422], [-4.742, 14.553, 22.521], [1.77, 5.196, 22.45], [-2.809, 12.985, 23.409], [-5.002, 7.353, 23.28], [3.665, 3.563, 23.26], [-0.666, 5.452, 23.314], [-1.189, 10.55, 23.278], [-3.38, 4.931, 23.285], [-5.568, 12.419, 23.407], [0.979, 3.031, 23.304], [-3.117, 8.937, 24.087], [1.225, 7.051, 24.063], [-7.454, 10.813, 24.202], [-0.947, 1.42, 24.075], [-0.935, 7.976, 24.106], [3.415, 6.12, 24.106], [-5.26, 9.894, 24.182], [-9.637, 11.728, 24.182]]}}], "notes_on_the_results": {"notes": ["in cells 1 and 2 the two interfaces together are rich in the semiconductor's anions, as the search could choose among a face's endings and add atoms; a real contact with fewer to draw on could have another barrier", "at electron barriers under 0.16 eV the Fermi level is inside r²SCAN's own conduction band, whose electrons may hold the barrier up", "the search could add or remove atoms at the chemical potentials given, as if from a reservoir, and the interface energy includes what that gained; had the two crystals been their only source, with pure elements left over, the same cells would give 1.89 J/m², or less if those elements reacted in turn", "the calculated gap is 0.2 to 0.4 eV narrower than the measured one"]}, "run_times": ["structure search with the learned potential PET-MAD, 2 runs (215 to 238 atoms): 1,384 to 1,529 s each on 16 vCPUs (AMD EPYC, Intel Xeon).", "r²SCAN relaxation in our DFT code, 2 runs (215 to 238 atoms): 769 to 1,043 s each on 60 vCPUs (Intel Xeon).", "r²SCAN single point in our DFT code (215 atoms): 1,557 s on 60 vCPUs (AMD EPYC).", "r²SCAN single point in our DFT code (238 atoms): 810 s on 60 vCPUs (Intel Xeon)."]}